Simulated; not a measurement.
{"series": "Gd on Ti's site in different crystals", "what_changes": "the host, in order of its band gap", "about": "These values are gathered from the members' own records, and the series may have further members that aren't given here. A pair of members is compared in the methods that have both. The methods disagree on it if two put it in opposite orders, each by more than any stated margin, and it's otherwise too close to tell if one is within that margin. Signs are counted likewise. A percentage is null where the mean size is within the margin. Agreement between methods doesn't show that they're right.", "quantities": [{"quantity": "the donor level, at which it stops being positive, in eV below the conduction-band bottom", "methods_and_checks": ["Each member is one guest atom in a supercell at one k-point, corrected for the cell's size, and usually by a larger cell in r²SCAN, which in narrow gaps has four. With VASP its structures were searched for in PBEsol and relaxed in r²SCAN, with rVV10 where that is named. The hybrids HSE06 and DD-RSH-CAM, in our DFT code, start mainly from those and from each other's, and r²SCAN's levels are set against HSE06's band edges, so the three aren't independent. Spin–orbit coupling is left out. Where an element has several sites, members may be on different ones. A value that isn't settled is left out, and the members' own records have further doubts. On 104 measured levels r²SCAN was 14% of the gap off on average, which passed our mark. It missed on 3d metals on a site and in Ge. On 105 measured levels HSE06 was 13% of the gap off on average, which passed our mark. It missed on 3d metals on a site, on interstitials and in Ge. On 98 measured levels DD-RSH-CAM was 16% of the gap off on average, which passed our mark. It missed on 3d metals on a site, on interstitials, in Ge, on single acceptors, on interstitial hydrogen and on 3d metals. The tests of the method as it's run here weren't blind: the calculation, and our rules for which values count, were refined after results on those cases had been seen, though nothing was fitted to them. In earlier blind tests against measurement, all three passed our mark on hydrogen and missed it on single donors, and r²SCAN passed it on 3d metals and missed it on single acceptors. A level in the gap is never negative, so the tally of signs says nothing here."], "members": [{"member": "TiO2 (P4_2/mnm)", "note": "It is (+1/−1) in each method. Its 4f electrons are held in the core.", "r²SCAN": 2.85, "HSE06": 2.64, "DD-RSH-CAM": 3.05}, {"member": "BaTiO3 (P4mm)", "note": "It is (+1/−1) in HSE06 and DD-RSH-CAM. It rests on a trapped carrier's orbital in r²SCAN. It rests on an O–O bond that is hardly bound to the guest, if at all, in HSE06 and DD-RSH-CAM. The host is probably unstable at 0 K. Its 4f electrons are held in the core.", "r²SCAN": 3.03, "HSE06": 2.9, "DD-RSH-CAM": 3.3}, {"member": "SrTiO3 (Pm-3m)", "note": "It is (+1/−1) in each method. The host is probably unstable at 0 K. Its 4f electrons are held in the core.", "r²SCAN": 2.76, "HSE06": 2.65, "DD-RSH-CAM": 3.08}, {"member": "TiO2 (I4_1/amd)", "note": "It is (+1/−1) in r²SCAN and HSE06. Its 4f electrons are held in the core.", "r²SCAN": 2.71, "HSE06": 2.5, "DD-RSH-CAM": 3.04}, {"member": "BaTiO3 (R3m)", "note": "It is (+1/−1) in each method. Its 4f electrons are held in the core.", "r²SCAN": 3.42, "HSE06": 3.37, "DD-RSH-CAM": 3.81}], "agreement": {"margin": 0.05, "all methods": {"on_each_member's_sign": {"agree": 5, "disagree": 0}, "on_each_pair's_order": {"agree": 7, "disagree": 0, "too_close_to_tell": 3}}, "HSE06 against r²SCAN": {"on_each_member's_sign": {"agree": 5, "disagree": 0}, "on_each_pair's_order": {"agree": 8, "disagree": 0, "too_close_to_tell": 2}, "mean_difference": -0.142, "mean_absolute_difference_as_percent_of_the_mean_size": 4.8, "mean_absolute_difference_in_changes_between_members_as_percent_of_their_mean_size": 24.9}, "DD-RSH-CAM against r²SCAN": {"on_each_member's_sign": {"agree": 5, "disagree": 0}, "on_each_pair's_order": {"agree": 7, "disagree": 0, "too_close_to_tell": 3}, "mean_difference": 0.302, "mean_absolute_difference_as_percent_of_the_mean_size": 10.2, "mean_absolute_difference_in_changes_between_members_as_percent_of_their_mean_size": 26.0}}}, {"quantity": "the acceptor level, at which it turns negative, in eV above the valence-band top", "methods_and_checks": ["Each member is one guest atom in a supercell at one k-point, corrected for the cell's size, and usually by a larger cell in r²SCAN, which in narrow gaps has four. With VASP its structures were searched for in PBEsol and relaxed in r²SCAN, with rVV10 where that is named. The hybrids HSE06 and DD-RSH-CAM, in our DFT code, start mainly from those and from each other's, and r²SCAN's levels are set against HSE06's band edges, so the three aren't independent. Spin–orbit coupling is left out. Where an element has several sites, members may be on different ones. A value that isn't settled is left out, and the members' own records have further doubts. On 104 measured levels r²SCAN was 14% of the gap off on average, which passed our mark. It missed on 3d metals on a site and in Ge. On 105 measured levels HSE06 was 13% of the gap off on average, which passed our mark. It missed on 3d metals on a site, on interstitials and in Ge. On 98 measured levels DD-RSH-CAM was 16% of the gap off on average, which passed our mark. It missed on 3d metals on a site, on interstitials, in Ge, on single acceptors, on interstitial hydrogen and on 3d metals. The tests of the method as it's run here weren't blind: the calculation, and our rules for which values count, were refined after results on those cases had been seen, though nothing was fitted to them. In earlier blind tests against measurement, all three passed our mark on hydrogen and missed it on single donors, and r²SCAN passed it on 3d metals and missed it on single acceptors. A level in the gap is never negative, so the tally of signs says nothing here."], "members": [{"member": "TiO2 (P4_2/mnm)", "note": "It is (+1/−1) in each method. Its 4f electrons are held in the core.", "r²SCAN": 0.53, "HSE06": 0.77, "DD-RSH-CAM": 1.06}, {"member": "BaTiO3 (P4mm)", "note": "It is (+1/−1) in HSE06 and DD-RSH-CAM. It rests on a trapped carrier's orbital in r²SCAN. It rests on an O–O bond that is hardly bound to the guest, if at all, in HSE06 and DD-RSH-CAM. The host is probably unstable at 0 K. Its 4f electrons are held in the core.", "r²SCAN": 0.35, "HSE06": 0.45, "DD-RSH-CAM": 1.01}, {"member": "SrTiO3 (Pm-3m)", "note": "It is (+1/−1) in each method. The host is probably unstable at 0 K. Its 4f electrons are held in the core.", "r²SCAN": 0.57, "HSE06": 0.68, "DD-RSH-CAM": 1.19}, {"member": "TiO2 (I4_1/amd)", "note": "It is (+1/−1) in r²SCAN and HSE06. Its 4f electrons are held in the core.", "r²SCAN": 0.93, "HSE06": 1.18, "DD-RSH-CAM": 1.81}, {"member": "BaTiO3 (R3m)", "note": "It is (+1/−1) in each method. Its 4f electrons are held in the core.", "r²SCAN": 0.54, "HSE06": 0.78, "DD-RSH-CAM": 1.38}], "agreement": {"margin": 0.05, "all methods": {"on_each_member's_sign": {"agree": 5, "disagree": 0}, "on_each_pair's_order": {"agree": 6, "disagree": 1, "too_close_to_tell": 3}}, "HSE06 against r²SCAN": {"on_each_member's_sign": {"agree": 5, "disagree": 0}, "on_each_pair's_order": {"agree": 7, "disagree": 0, "too_close_to_tell": 3}, "mean_difference": 0.188, "mean_absolute_difference_as_percent_of_the_mean_size": 32.2, "mean_absolute_difference_in_changes_between_members_as_percent_of_their_mean_size": 35.8}, "DD-RSH-CAM against r²SCAN": {"on_each_member's_sign": {"agree": 5, "disagree": 0}, "on_each_pair's_order": {"agree": 6, "disagree": 0, "too_close_to_tell": 4}, "mean_difference": 0.706, "mean_absolute_difference_as_percent_of_the_mean_size": 120.9, "mean_absolute_difference_in_changes_between_members_as_percent_of_their_mean_size": 76.7}}}, {"quantity": "formation energy from the elements at 0 K, with the Fermi level in mid-gap, in eV", "methods_and_checks": ["The guest comes from its element at 0 K, and any atom that it replaces returns to its own, so no compound limits their chemical potentials. The Fermi level is in the middle of HSE06's gap, and each method has its own lowest charge there. The elements have r²SCAN's structures and magnetic orders in each method, but for weak moments and moves worth under 0.05 eV, and any change that r²SCAN found in a larger supercell is added in each. Unless it's noted otherwise, the r²SCAN and rev-vdW-DF2 values are VASP's, shifted by our DFT code's difference from it on single points in r²SCAN. The HSE06 value comes from the same code and supercells as its levels, with no dispersion forces. The rev-vdW-DF2 value comes from single points in VASP on r²SCAN's structures and spins, at each charge within 0.5 eV of the lowest in r²SCAN. HSE06's and rev-vdW-DF2's formation energies haven't been checked against measurements."], "members": [{"member": "TiO2 (P4_2/mnm)", "note": "HSE06's value rests on elemental Ti, and a hybrid is poorly suited to a metal with partly filled d bands. The shift of VASP's values is 0.30 eV upwards. The 4f electrons of Gd are held in the core, in the metal too, which may move all these values alike by some tenths of an eV. Its 4f electrons are held in the core.", "r²SCAN": 1.37, "HSE06": 1.41, "rev-vdW-DF2": 1.31}, {"member": "BaTiO3 (P4mm)", "note": "HSE06's value rests on elemental Ti, and a hybrid is poorly suited to a metal with partly filled d bands. The shift of VASP's values is 0.40 eV upwards. The 4f electrons of Gd are held in the core, in the metal too, which may move all these values alike by some tenths of an eV. The host is probably unstable at 0 K. Its 4f electrons are held in the core.", "r²SCAN": 1.62, "HSE06": 1.45, "rev-vdW-DF2": 1.69}, {"member": "SrTiO3 (Pm-3m)", "note": "HSE06's value rests on elemental Ti, and a hybrid is poorly suited to a metal with partly filled d bands. The shift of VASP's values is 0.43 eV upwards. The 4f electrons of Gd are held in the core, in the metal too, which may move all these values alike by some tenths of an eV. The host is probably unstable at 0 K. Its 4f electrons are held in the core.", "r²SCAN": 2.92, "HSE06": 2.8, "rev-vdW-DF2": 2.85}, {"member": "TiO2 (I4_1/amd)", "note": "HSE06's value rests on elemental Ti, and a hybrid is poorly suited to a metal with partly filled d bands. The shift of VASP's values is 0.35 eV upwards. The 4f electrons of Gd are held in the core, in the metal too, which may move all these values alike by some tenths of an eV. Its 4f electrons are held in the core.", "r²SCAN": 2.11, "HSE06": 2.15, "rev-vdW-DF2": 2.07}, {"member": "BaTiO3 (R3m)", "note": "HSE06's value rests on elemental Ti, and a hybrid is poorly suited to a metal with partly filled d bands. The shift of VASP's values is 0.44 eV upwards. The 4f electrons of Gd are held in the core, in the metal too, which may move all these values alike by some tenths of an eV. Its 4f electrons are held in the core.", "r²SCAN": 1.45, "HSE06": 1.33, "rev-vdW-DF2": 1.52}], "agreement": {"margin": 0.1, "all methods": {"on_each_member's_sign": {"agree": 5, "disagree": 0}, "on_each_pair's_order": {"agree": 8, "disagree": 0, "too_close_to_tell": 2}}, "HSE06 against r²SCAN": {"on_each_member's_sign": {"agree": 5, "disagree": 0}, "on_each_pair's_order": {"agree": 8, "disagree": 0, "too_close_to_tell": 2}, "mean_difference": -0.066, "mean_absolute_difference_as_percent_of_the_mean_size": 5.2, "mean_absolute_difference_in_changes_between_members_as_percent_of_their_mean_size": 15.4}, "rev-vdW-DF2 against r²SCAN": {"on_each_member's_sign": {"agree": 5, "disagree": 0}, "on_each_pair's_order": {"agree": 9, "disagree": 0, "too_close_to_tell": 1}, "mean_difference": -0.006, "mean_absolute_difference_as_percent_of_the_mean_size": 3.3, "mean_absolute_difference_in_changes_between_members_as_percent_of_their_mean_size": 10.9}}}]}